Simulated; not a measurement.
{"formula": "Tl3Sc3US8", "space_group": "R-3m", "property": "magnetic ground state among collinear orders", "method": {"name": "r²SCAN+rVV10", "program": "dft", "known_error": "On compounds of Ce, Yb and the actinides in our tests, it told rightly whether a magnet has a net moment or is an antiferromagnet in 29 of 41, and gave moments to 30 of 43 that have no magnetic order. Its competing phases and elements may have used any of our builds. Put on one zero, their energies agreed within 0.13 meV per atom in nine of ten, but about one magnetic run in fifty ended in another state."}, "notes": ["The moments are spins alone, and a site's is that within a sphere whose radius is about 0.4 of its atom's shortest bond.", "The values with spin–orbit coupling rest on a further run, with no atom moved and the spins started along c. All the others leave it out. A small change in an actinide's spin doesn't show that the coupling matters little.", "A partly filled 5f shell has several states in r²SCAN, and a calculation can end in one that is up to 0.1 eV per atom above the lowest, with another gap and another ranking of the magnetic orders.", "The moments on uranium are the spins alone, without the orbital moment, which opposes the spin and is usually as large or larger. The real moments on uranium, and their order, may be quite different, or they may vanish.", "r²SCAN puts the filled 5f levels of uranium too high and the empty ones too low, so the real gap may be much wider than r²SCAN's.", "With spin–orbit coupling a gap in r²SCAN+rVV10 is usually too narrow, so it needn't be nearer the real one than the gap without."], "caution": "Some of these results are doubtful; see the notes after them.", "structure": {"cell": {"a": 7.622, "c": 22.328}, "sites": [["Tl", "9d", 0.5, 0, 0.5], ["Sc", "9e", 0.5, 0, 0], ["U", "3a", 0, 0, 0], ["S", "6c", 0, 0, 0.2705], ["S", "18h", 0.1609, 0.8391, 0.6022]], "relaxed_in": "r²SCAN+rVV10", "starting_structure": "a calculated one from the Alexandria database"}, "values": {"magnetic_order": "antiferromagnetic", "kind_of_order_is_decided_in_this_method": true, "net_moment_μB_per_formula_unit": 0.0, "site_moments_μB": {"U": [1.86, -1.86]}, "with_spin_orbit": {"sizes_of_spin_moments_μB": {"U": 1.71}}, "without_it_on_the_same_k_points": {"sizes_of_spin_moments_μB": {"U": 1.86}}, "list_of_orders_from_another_structure_or_filling": [{"order": "the ground state's order (spins opposed in half of the U–U pairs at 7.61 Å and none at 8.64 Å)", "energy_meV_per_magnetic_atom": -63}, {"order": "spins opposed in none of the U–U pairs at 7.61 Å and all at 8.64 Å", "energy_meV_per_magnetic_atom": -0.3}, {"order": "parallel spins", "energy_meV_per_magnetic_atom": 0}, {"order": "spins opposed in all of the U–U pairs at 7.61 Å and none at 8.64 Å", "energy_meV_per_magnetic_atom": 1.3}]}, "ground_state": {"method": "r²SCAN+rVV10", "program": "dft", "energy_above_hull_meV_per_atom": 28}, "notes_on_the_results": {"notes": ["By their coarse meshes of k-points, the list's energies can be several meV off.", "The runs in the list of orders had another structure, spin state or filling of the orbitals than the ground state, so their energies don't measure the coupling of its spins.", "Spins are opposed in 2/3 of the U–U pairs at 7.62 Å and in 1/3 at 8.65 Å. The spins form alternating (101) layers, 6.3 Å apart. With its spins parallel, the net moment is 2.00 μB per formula unit, which counts the spin outside the spheres too.", "This is the lowest state found from 12 collinear starts. The list's distances and energies, per U, are from rougher runs with fewer k-points, on one structure close to the final one. With the two compared states relaxed and with the full k-points, this state lies 13.0 meV per U below parallel spins. The list leaves out further states, from +55 up.", "Parallel spins gain 52 meV per U on leaving the crystal's symmetry, under which the electrons share a degenerate level's orbitals equally. That comes from filling some of those orbitals rather than others, together with the distortion, and mostly from the filling if the atoms hardly move. The comparison of the orders allows for it.", "Spin–orbit coupling, which the search of orders leaves out, splits an f shell's levels by itself, so the real crystal may gain nothing by distorting.", "A distortion to a lower symmetry strains the crystal by up to 0.3%, which is averaged out in the structure that is given.", "The ground state's band edges weren't searched for again with spin–orbit coupling, so its gap with that may be too wide."]}}